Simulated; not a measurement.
{"formula": "NaNO3", "space_group": "R-3c", "property": "Bader charges", "method": {"name": "r²SCAN, with Bader's analysis of the density", "program": "our DFT code", "known_error": "In our tests on over 100 crystals, our DFT code's and VASP's mean charges of an element differed by 0.01 e in the median, and by about 0.3 e at most, in perchlorates, where our DFT code's match a calculation with all the electrons."}, "notes": ["A Bader charge is not an oxidation state: in a salt it's usually smaller, and in an alloy it also counts how the atoms share the space.", "Our own script averages the atoms' charges, and gives any maximum of the density on a bond between two like atoms of a non-metal or metalloid to those atoms.", "The remaining notes are on the crystal's structure and ground state.", "The gap in r²SCAN is typically 20 to 30% too narrow, by our tests."], "structure": {"cell": {"a": 5.075, "c": 16.39}, "sites": [["Na", "6b", 0, 0, 0], ["N", "6a", 0, 0, 0.25], ["O", "18e", 0.2466, 0, 0.25]], "relaxed_in": "r²SCAN", "starting_structure": "a measured one from the Crystallography Open Database"}, "values": {"mean_charges_e": {"Na": 0.9, "N": 0.91, "O": -0.6}, "mean_basin_volumes_Å3": {"Na": 8.4, "N": 5.8, "O": 15.6}}, "ground_state": {"method": "r²SCAN", "program": "our DFT code", "energy_above_hull_meV_per_atom": 0, "magnetic_order": "none"}, "run_times": {"this_property": ["Our DFT code, r²SCAN single point with Bader charges (10 atoms, 432 k-points): 6 s on 4 vCPUs (AMD EPYC)."]}}